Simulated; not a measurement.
{"property": "core-level binding energies and their shifts (XPS)", "surface": "bare AlN(10-10)", "species": "SiH3(NMe2) ((dimethylamino)silane), adsorbed whole. Its Si is bonded to 1 N of the surface; 1 of its H is bonded to 1 Al of the surface; its N is bonded to 1 Al of the surface.", "structure_from": "r²SCAN+rVV10 in our DFT code relaxed it, after a search with a learned potential. It's the lowest structure found in which the adsorbate stays whole, but the search also met a lower product of a reaction. In that functional it lies at -2.15 eV from the clean slab and the free adsorbate.", "series": ["Core levels after adsorption of the dimethylaminosilanes on bare AlN(10-10), changing the number of amino groups", "Core levels after adsorption of the monoaminosilanes on bare AlN(10-10), changing the amino group", "Core levels after adsorption of SiH3(NMe2) on the bare nonpolar faces of hexagonal semiconductors, changing the compound", "Core levels after adsorption of SiH3(NMe2) on AlN(10-10), changing how the surface is ended"], "slab": "The slab was cut from the bulk crystal, with 4 bilayers and a bare, relaxed back. The lowest 2 are held. Here its cell has 48 Al, 49 N, Si, 9 H and 2 C in all, on 0.93 nm², which makes 1.08 of the added species per nm².", "definition": "A binding energy is the energy that takes one electron out of that atom's core shell, with the other electrons relaxed and the nuclei held, as in the main line of an X-ray photoelectron spectrum (XPS). It counts from the clean face's vacuum level, with the substrate's own lines held where they are on the clean face, as spectra are aligned in practice. A measured spectrum counts from the sample's Fermi level, and so lies several eV lower, so it's the distances between the lines here, the substrate's included, that compare with one. A shift is this line less the other, so that a positive one is a higher binding energy. Its initial-state part is the change in the depth of the shell's Kohn–Sham level without a hole, and its final-state part is the rest, which is negative where the hole is better screened. Satellites, multiplets and vibrations are left out.", "method": "Plane-wave PAW DFT in VASP 6.6.1, in r²SCAN, HSE06 and PBEsol, all on that one structure, with a cutoff of 450 eV, real-space projectors, Gaussian smearing of 0.05 eV, the Γ point, and the Coulomb kernel cut off across the vacuum. The PAW files are Al_GW, N_GW, Si_GW, H and C. Each energy is the difference of two self-consistent total energies, with and without the hole (ΔSCF). The hole is spherical and has no spin, and the rest of the core is frozen. The runs have no spin. The electron leaves the slab. Our own classical correction turns the thin slab, with a hole in every cell, into a thick solid with one hole. It treats the hole as a charge in a layered dielectric (after Komsa and Pasquarello, Phys. Rev. Lett. 110, 095505, 2013), whose permittivity is the slab's own answer to a field in r²SCAN. With a hole the bands' fillings are held, with few or no empty bands, so VASP's warnings of too few bands and of their order are expected. The energy is minimised until a step gains under 3 meV, or for at most 16 steps (twice, if those still gain over 30), in PBEsol from the ground state's orbitals, and then in each other functional from the last one's. That aims at the state which grows out of the ground state, though where the hole pulls an empty level down, electrons can drift into it. Charges are Bader's, from critic2, and count the hole's own. They're only a rough guide to a shift, since a hole makes its atom's basin swell, and the border between two atoms of one element moves easily. So a species' gain of Bader electrons overstates what the hole draws from the slab, most of all where its atom is bonded to the surface. A bond here is a distance within about 0.4 Å of the sum of two covalent radii.", "scale": "The calculation gives only differences, so each functional is made to match one measured line of each element, which no shift depends on: Si 2p3/2 at 107.1 eV in SiH4 gas (our estimate from the 107.3 eV that Ozaki et al., 2016 give for Si 2p, which we take for the doublet's centre); N 1s at 405.52 eV in NH3 gas (as given by Jana and Herbert, 2023); C 1s at 290.84 eV in CH4 gas (as given by Wang and Chong, 2025); Al 2p3/2 at 72.7 eV from the Fermi level in aluminium (as given by Preobrajenski et al., 2021), with HSE06 made to match r²SCAN on AlCl3 gas instead. ", "known_errors": "Our lab check was on OH, water and small molecules on oxides, half of them on TiO₂. r²SCAN missed 14 measured shifts between two lines of one element in one sample by 0.30 eV on average, or 11% of their mean size (HSE06 by 0.31 eV and PBEsol by 0.29 eV), and by 1.1 at most, and had the right sign in 14 of the 14 of 0.2 eV or more. It missed 4 distances between lines of unlike elements by 0.34 eV on average, or 0.16% (HSE06 by 0.26 eV and PBEsol by 0.53 eV), and by 0.5 at most. That met our own marks. It had no case like this one, with such a species on this sort of substrate, so these values' errors may be larger. The scale of Al is set in a metallic crystal, and carries over to other materials less well. On such scales r²SCAN's binding energies of gases were off from measurements by -0.1 to +0.1 eV for Sn, -1.2 to -0.3 eV for Ti, -1.1 to -0.3 eV for Cr, +0.3 to +0.4 eV for Fe and +0.2 to +0.9 eV for Co (at most 0.3%), and no other element was tested. A distance between such a line and another element's has that error too, and shifts between like compounds should be surer. On the molecules by which we chose the PAW files, r²SCAN's shifts differed on average from those of all-electron PySCF, whose whole core relaxes, by 0.18 eV for Si (7%; 6 molecules; 0.11 eV in the final-state part alone), 0.04 eV for N (1%; 8 molecules; 0.02 eV in the final-state part alone), 0.05 eV for C (1%; 10 molecules; 0.03 eV in the final-state part alone) and 0.15 eV for Al (6%; 6 molecules; 0.09 eV in the final-state part alone). In tests on a few insulators and semiconductors, a line moved by 0.03 eV on average and 0.16 at most with the holes twice as far apart, at the same coverage (21 holes, in PBEsol); by 0.03 eV on average and 0.10 at most with a thicker slab (9 holes, in PBEsol); by 0.01 eV on average and 0.08 at most with a finer k-mesh (15 holes, in PBEsol); by 0.03 eV on average and 0.13 at most with a cutoff of 600 eV and exact projectors (9 holes, in r²SCAN). Between our thin slabs of one compound, the distance of the substrate's own lines from each other varies by up to about 0.4 eV (0.7 in SrTiO₃). No shift of a surface species from a free molecule was checked against measurements, and such a one also has the error of the face's vacuum level. The lines are for this coverage, and include the field of the species in the other cells. In three PBEsol tests outside metals, a quarter of the coverage moved a line by 0.14 to 0.37 eV, or 14 to 27% of the species' change to the vacuum level. A line also depends on its structure: bonds 0.02 Å shorter moved one molecule's Hf 4f by 0.22 eV.", "substrate": {"about": "Its own lines are of a hole on one atom near the clean slab's middle, which is only 4 Å under its outermost atoms, moved by their initial-state shifts to the mean of that element's atoms there.", "binding_energy_eV": {"Al 2p3/2": {"r²SCAN": 77.53, "HSE06": 77.4, "PBEsol": 77.48}, "N 1s": {"r²SCAN": 401.11, "HSE06": 401.12, "PBEsol": 401.35}}, "electronic_permittivity_in_the_slab's_middle_in_r²SCAN": 4.4, "change_of_the_vacuum_level_from_the_clean_face's_in_r²SCAN_eV": -0.3}, "lines": [{"line": "Si 2p3/2", "atom": "Si1", "which_is": "Si in SiH3(NMe2), bonded to 3 H and N, and to N of the surface", "atoms_like_it_with_itself": 1, "bond_lengths_ang": {"H": [1.49, 1.51, 1.69], "N": [1.99], "surface N": [1.85]}, "height_over_the_clean_face's_outermost_heavy_atom_ang": 1.7, "binding_energy_eV": {"r²SCAN": 106.14, "HSE06": 106.21, "PBEsol": 106.06}, "shifts": [{"from": "free SiH3(NMe2)'s Si bonded to 3 H and N", "eV": {"r²SCAN": -0.57, "HSE06": -0.52, "PBEsol": -0.62}, "initial-state_part_in_r²SCAN_eV": 1.23, "final-state_part_in_r²SCAN_eV": -1.8}], "in_r²SCAN": {"bader_charge_without_and_with_the_hole_e": [2.76, 2.0], "species'_gain_of_bader_electrons_with_the_hole": 0.44, "correction_for_the_hole's_images_already_included_eV": 3.63}}, {"line": "N 1s", "atom": "N2", "which_is": "N in SiH3(NMe2), bonded to 2 C and Si, and to Al of the surface", "atoms_like_it_with_itself": 1, "bond_lengths_ang": {"C": [1.49, 1.49], "Si": [1.99], "surface Al": [2.13]}, "height_over_the_clean_face's_outermost_heavy_atom_ang": 1.9, "binding_energy_eV": {"r²SCAN": 403.92, "HSE06": 403.96, "PBEsol": 404.08}, "shifts": [{"from": "the substrate's own line", "eV": {"r²SCAN": 2.81, "HSE06": 2.84, "PBEsol": 2.72}, "initial-state_part_in_r²SCAN_eV": 2.44, "final-state_part_in_r²SCAN_eV": 0.37}, {"from": "free SiH3(NMe2)'s N bonded to 2 C and Si", "eV": {"r²SCAN": -0.42, "HSE06": -0.4, "PBEsol": -0.43}, "initial-state_part_in_r²SCAN_eV": 1.42, "final-state_part_in_r²SCAN_eV": -1.84}], "in_r²SCAN": {"bader_charge_without_and_with_the_hole_e": [-1.49, -1.33], "species'_gain_of_bader_electrons_with_the_hole": 0.2, "correction_for_the_hole's_images_already_included_eV": 3.69}}, {"line": "C 1s", "atom": "C3", "which_is": "C in SiH3(NMe2), bonded to 3 H and N", "atoms_like_it_with_itself": 2, "bond_lengths_ang": {"H": [1.09, 1.09, 1.1], "N": [1.49]}, "height_over_the_clean_face's_outermost_heavy_atom_ang": 2.6, "binding_energy_eV": {"r²SCAN": 290.33, "HSE06": 290.33, "PBEsol": 290.31}, "shifts": [{"from": "free SiH3(NMe2)'s C bonded to 3 H and N", "eV": {"r²SCAN": -1.22, "HSE06": -1.22, "PBEsol": -1.23}, "initial-state_part_in_r²SCAN_eV": 0.21, "final-state_part_in_r²SCAN_eV": -1.43}], "in_r²SCAN": {"bader_charge_without_and_with_the_hole_e": [0.26, -0.8], "species'_gain_of_bader_electrons_with_the_hole": 0.15, "correction_for_the_hole's_images_already_included_eV": 3.81}}, {"line": "Al 2p3/2", "atom": "Al4", "which_is": "surface Al bonded to 3 N, and to N of the species", "atoms_like_it_with_itself": 1, "bond_lengths_ang": {"N": [1.82, 1.88, 1.93], "species N": [2.13]}, "height_over_the_clean_face's_outermost_heavy_atom_ang": 0.1, "binding_energy_eV": {"r²SCAN": 77.92, "HSE06": 77.83, "PBEsol": 77.85}, "shifts": [{"from": "the substrate's own line", "eV": {"r²SCAN": 0.39, "HSE06": 0.43, "PBEsol": 0.37}, "initial-state_part_in_r²SCAN_eV": 0.31, "final-state_part_in_r²SCAN_eV": 0.08}], "in_r²SCAN": {"bader_charge_without_and_with_the_hole_e": [2.39, 2.6], "correction_for_the_hole's_images_already_included_eV": 3.39}}, {"line": "N 1s", "atom": "N5", "which_is": "surface N bonded to 3 Al, and to Si of the species", "atoms_like_it_with_itself": 1, "bond_lengths_ang": {"Al": [1.86, 1.96, 1.98], "species Si": [1.85]}, "height_over_the_clean_face's_outermost_heavy_atom_ang": 0.2, "binding_energy_eV": {"r²SCAN": 402.19, "HSE06": 402.23, "PBEsol": 402.37}, "shifts": [{"from": "the substrate's own line", "eV": {"r²SCAN": 1.09, "HSE06": 1.11, "PBEsol": 1.02}, "initial-state_part_in_r²SCAN_eV": 1.08, "final-state_part_in_r²SCAN_eV": 0.01}], "in_r²SCAN": {"bader_charge_without_and_with_the_hole_e": [-2.36, -1.77], "correction_for_the_hole's_images_already_included_eV": 3.4}}, {"line": "Al 2p3/2", "atom": "Al6", "which_is": "surface Al bonded to H and 3 N", "atoms_like_it_with_itself": 1, "bond_lengths_ang": {"H": [1.66], "N": [1.79, 1.87, 1.88]}, "height_over_the_clean_face's_outermost_heavy_atom_ang": -0.1, "binding_energy_eV": {"r²SCAN": 77.39, "HSE06": 77.29, "PBEsol": 77.34}, "shifts": [{"from": "the substrate's own line", "eV": {"r²SCAN": -0.15, "HSE06": -0.11, "PBEsol": -0.15}, "initial-state_part_in_r²SCAN_eV": -0.17, "final-state_part_in_r²SCAN_eV": 0.02}], "in_r²SCAN": {"bader_charge_without_and_with_the_hole_e": [2.36, 2.58], "correction_for_the_hole's_images_already_included_eV": 3.37}}], "agreement_of_the_functionals": {"shifts_whose_sign_they_agree_on": 7, "shifts_whose_sign_they_disagree_on": 0, "their_mean_span": "0.06 eV, or 7% of the shifts' mean size"}, "clean_face's_top_atoms'_binding_energies_in_r²SCAN_eV": ["N bonded to 3 Al, 0.0 Å deep: 400.17", "Al bonded to 3 N, 0.2 Å deep: 78.31", "Al bonded to 4 N, 0.8 Å deep: 77.14", "N bonded to 4 Al, 0.8 Å deep: 401.69"], "structure": {"about": "In Å, with z along the outward normal. The atoms with lines are numbered, and the rest of the species and the slab's nearest atoms follow.", "cell_ang": [[10.556, 0.0, 0.0], [-4.685, 8.773, 0.0], [0.0, 0.0, 23.0]], "atoms": ["Si1 0.00 0.00 0.00", "N2 -1.94 0.44 0.16", "C3 -2.64 -0.66 0.87", "Al4 -2.99 0.93 -1.63", "N5 0.97 -0.36 -1.53", "Al6 -0.39 2.42 -1.80", "H 0.05 1.64 -0.40", "H -0.18 -1.43 0.44", "H 0.76 0.51 1.18", "C -2.07 1.65 1.02", "H -3.70 -0.40 0.99", "H -2.22 -0.81 1.87", "H -2.55 -1.58 0.30", "H -3.13 1.86 1.18", "H -1.60 1.48 2.00", "H -1.63 2.53 0.55", "N -1.25 4.00 -1.71", "N -3.94 2.48 -1.67", "Al 1.89 -1.95 -1.86", "N 1.30 2.55 -2.58", "N -1.41 1.09 -2.63", "N -4.15 -0.37 -2.48", "Al -0.63 -0.59 -2.64", "Al 2.19 0.91 -2.45", "N -1.63 -1.85 -1.81", "Al -2.88 3.74 -2.45", "Al -0.17 5.24 -2.46", "Al -3.31 -2.06 -2.50", "Al 0.99 3.10 -4.38", "Al -1.75 1.65 -4.38", "Al -5.58 2.29 -2.42", "Al 2.31 3.92 -1.92", "N 0.90 -3.31 -2.54", "Al -4.45 0.18 -4.32", "N 3.59 -1.82 -2.50", "Al -0.82 -3.41 -1.93", "N 3.82 1.06 -1.66", "N -0.25 -1.12 -4.39", "N 2.42 0.35 -4.29", "Al 4.68 -0.46 -1.88"]}, "run_times": ["the ground state of a slab in VASP, in PBEsol and then r²SCAN and then HSE06, with its answer to a field (109 atoms): 657 s on 16 vCPUs (Intel Xeon).", "a core hole of a slab in VASP, in PBEsol and then r²SCAN and then HSE06, 6 runs (109 atoms): 254 to 403 s each on 16 vCPUs (AMD EPYC, Intel Xeon)."]}